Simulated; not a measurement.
{"step": "CH2CH* → C2H2* + H*", "face": "Mo(321)", "about": "Part of a network of reactions for the thermal atomic layer deposition of Mo on itself. The slab was cut from the crystal at rev-vdW-DF2's lattice (a = 3.149 Å), and is 8.2 Å thick, with its lowest 45% of atoms held. It has narrow (110) terraces, between close-packed steps. In rev-vdW-DF2's tests of this slab with Cl, CO and an adatom, a finer k-mesh than the energies' moved an energy of adsorption by up to 0.02 eV (0.9%), a wider cell (where the site was the same) by 0.010 eV (0.5%), and more held layers by 0.007 eV (0.4%), where the percentages are of those energies' mean size.", "method": "Plane-wave PAW DFT in our DFT code. rev-vdW-DF2 made the structures and vibrations, from starts that learned potentials proposed, and r²SCAN+rVV10, optB88-vdW and RPBE are single points on those structures. optB88-vdW is close kin to rev-vdW-DF2, so their agreement shows little, and RPBE has no dispersion, so it binds large fragments too weakly. A star marks what is adsorbed. Each fragment is alone in its cell on a clean face, where a film that grows is crowded and rough. Energies are electronic, with no zero-point energy unless they say so. The slab is Mo66, with its lowest 30 atoms held, in a cell of 1.11 nm² by 25 Å, with a dipole correction. Its k-mesh is 2×2 shifted for structures and 3×3 for energies, which are extrapolated from a Gaussian smearing of 0.2 eV. Each energy had a search for lower electronic states. rev-vdW-DF2's also tested for a magnet, and the other methods have spin only where it found one. Wavenumbers are with the slab held still, so by the reduced mass the stretch of a bond to one of its atoms is too low, by up to about half where that atom is much the lighter. Reactants and products are each at their lowest found, and apart, from runs that aren't among those timed here. Atoms count as bonded within 1.22 times the sum of their covalent radii plus 0.1 Å, and hollows of different stacking aren't told apart.", "search": "The learned potential PET-MAD began 18 scans and 40 guesses with the bonds half made, and refined the lowest, which it also tried at 24 other places. Another learned potential climbed from 32 copies of the lowest tops. DFT tried 3 of the lowest paths, and a lower one may exist. Moves between sites and conformers are taken to be faster than the step. One calculator jumped between all these structures, which is the likely cause of any warning on its trajectory's energy.", "known_errors": ["Against 15 barriers of small molecules on Ru, Rh, Ir and NiAl, derived from measurements (three are those of functionals that match molecular beams, one of them RPBE), the mean absolute error was 0.41 eV (46% of the mean size) in rev-vdW-DF2, 0.50 (55%) in r²SCAN+rVV10, 0.35 (39%) in optB88-vdW and 0.16 (18%) in RPBE. On average rev-vdW-DF2 put the 7 from the gas 0.56 eV (77%) too low, the 5 splittings on the surface 0.29 eV (31%) too low and the 3 recombinations 0.28 eV (22%) too high. In rev-vdW-DF2, 29 differences between them of over 0.2 eV (0.87 on average) were 58% off, and 86% had the right sign. So rev-vdW-DF2 missed our pass mark (0.2 eV and 25%, with differences under 50% off and 85% right in sign). RPBE met it. Trends between faces are barely tested. No measured case had a halogen, a precursor or a large ligand, or was on Mo or a silicide.", "A random 162 steps were searched again on PET-MAD alone, about three times as hard and from another seed. In rev-vdW-DF2 its top was over 0.1 eV lower (about 14% of a typical barrier) in 24, and that much higher in 11. Only 10 of the lower ones were converged saddles that lead to the products, and those were at most 0.5 eV lower.", "As a test of the program alone, VASP made r²SCAN+rVV10 single points on the same structures for 1099 steps of smaller fragments without spin. Its barriers differed from our DFT code's by a mean 0.004 eV (0.6% of their mean size), and by at most 0.03."], "outcome": "The top is a saddle that was converged on DFT's forces, with a negative curvature along its mode. DFT relaxations from its two sides gave the structures before and after it. Those could stop at 0.05 eV/Å, so either may be a shelf and no true minimum.", "top_above_the_reactants_eV": {"rev-vdW-DF2": 0.26, "r²SCAN+rVV10": 0.27, "optB88-vdW": 0.25, "RPBE": 0.1, "range": "0.17 eV, 77% of their mean size (0.02 eV without RPBE)"}, "reaction_energy_eV": {"rev-vdW-DF2": -0.92, "r²SCAN+rVV10": -1.03, "optB88-vdW": -0.97, "RPBE": -1.12, "range": "0.20 eV, 20% of their mean size (0.11 eV without RPBE)", "signs": "agree"}, "rates": {"about": "By transition-state theory, at kT/h over the highest in free energy of the top and the two sides, with no tunnelling, diffusion or count of equivalent paths. Where two fragments meet, a constant is per site, and is to be multiplied by both coverages. The adsorbate's atoms vibrate harmonically on a rigid slab, with imaginary modes and those under 50 cm⁻¹ raised to that, which understates the entropy of what is loosely bound.", "°C": [200, 300, 400], "forward": {"rev-vdW-DF2_zero_point_change_to_the_top_eV": -0.08, "rev-vdW-DF2_prefactor_over_the_top_at_300_°C_per_s": "1.1e+13", "log10_rate_constant_per_s": {"rev-vdW-DF2": [11.1, 11.5, 11.8], "r²SCAN+rVV10": [11.0, 11.4, 11.7], "optB88-vdW": [11.2, 11.6, 11.9], "RPBE": [12.7, 12.8, 12.9], "range": [1.7, 1.4, 1.2], "range_without_RPBE": [0.2, 0.2, 0.2]}}, "backward": {"rev-vdW-DF2_zero_point_change_to_the_top_eV": -0.01, "rev-vdW-DF2_prefactor_over_the_top_at_300_°C_per_s": "7.6e+12", "log10_rate_constant_per_s": {"rev-vdW-DF2": [0.4, 2.6, 4.2], "r²SCAN+rVV10": [-0.8, 1.6, 3.3], "optB88-vdW": [0.1, 2.3, 3.9], "RPBE": [-0.1, 2.2, 3.8], "range": [1.2, 1.0, 0.9], "range_without_RPBE": [1.2, 1.0, 0.9]}}}, "in_rev-vdW-DF2": {"apart": {"CH2CH*": "C to 3 Mo (×2); H to 1 Mo (×2)", "C2H2*": "C to 3 Mo (×2)", "H*": "H to 2 Mo"}, "along_the_path": {"before": {"eV_against_the_top_on_the_structures_mesh": -0.01, "parting_C3–H4_Å": 1.26, "bonded": "C to 3 Mo (×2); H to 2 Mo"}, "top": {"eV_against_the_top_on_the_structures_mesh": 0.0, "parting_C3–H4_Å": 1.39, "bonded": "C to 3 Mo (×2); H to 2 Mo"}, "after": {"eV_against_the_top_on_the_structures_mesh": -0.98, "parting_C3–H4_Å": 2.78, "bonded": "C to 3 Mo (×2); H to 3 Mo"}}, "at_the_top": {"bonds_to_the_slab_Å": {"C1–Mo(s)": [2.17, 2.29, 2.3], "C3–Mo(s)": [2.27, 2.34, 2.38], "H4–Mo(s)": [1.94, 2.03]}, "own_bonds_Å": {"C1–H2": 1.1, "C1–C3": 1.45, "C3–H4": 1.39, "C3–H5": 1.1}, "bader_charge_e": -1.15, "bader_charges_e": {"C1": -0.62, "H2": 0.05, "C3": -0.47, "H4": -0.17, "H5": 0.06}, "work_function_eV": {"clean": 4.45, "with_it": 4.21}, "d_band_centre_of_the_bonded_atoms_when_clean_eV": -0.18, "largest_move_of_a_slab_atom_Å": 0.13, "wavenumbers_cm-1": "505i 242 291 342 432 488 735 835 1006 1015 1105 1133 1402 2941 2968", "structure_Å": "C1 0.00 0.00 1.04; H2 -0.10 -0.74 1.86; C3 -0.31 1.37 1.37; H4 0.75 2.27 1.41; H5 -0.69 1.56 2.38; Mo(s) 0.69 -1.11 -0.70; Mo(s) -1.33 0.78 -0.65; Mo(s) 1.68 1.23 0.06; Mo(s) -0.41 3.22 0.05"}}, "run_times": ["a search for a fragment's poses with the learned potential PET-MAD (71 atoms): 157 s on 16 vCPUs (Intel Xeon).", "a search for a step's saddles with the learned potential PET-MAD (71 atoms): 372 s on 16 vCPUs (Intel Xeon).", "rev-vdW-DF2 search for a saddle and its ends in our DFT code, with the learned potential PET-MAD choosing the steps (71 atoms): 809 s on 16 vCPUs (AMD EPYC).", "rev-vdW-DF2 relaxation of a slab in our DFT code (66 atoms): 29 s on 16 vCPUs (AMD EPYC).", "rev-vdW-DF2 single point on a slab in our DFT code, with a search for lower electronic states, 3 runs (66 to 71 atoms): 16 to 427 s each on 16 vCPUs (AMD EPYC).", "r²SCAN+rVV10 single point on a slab in our DFT code, with a search for lower electronic states, 2 runs (66 to 71 atoms): 117 to 163 s each on 16 vCPUs (AMD EPYC).", "optB88-vdW single point on a slab in our DFT code, with a search for lower electronic states, 2 runs (66 to 71 atoms): 36 to 83 s each on 16 vCPUs (AMD EPYC).", "RPBE single point on a slab in our DFT code, with a search for lower electronic states, 2 runs (66 to 71 atoms): 34 to 43 s each on 16 vCPUs (AMD EPYC).", "searches for saddles and their ends with a learned potential, and not DFT (71 atoms): 14 s on one shared H100.", "rev-vdW-DF2 force constants of an adsorbate by finite differences in our DFT code (71 atoms): 619 s on 16 vCPUs (AMD EPYC)."]}